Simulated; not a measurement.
{"formula": "MgPt7Ge2Bi2", "space_group": "I4/mmm", "property": "relaxed structure and formation energy", "method": {"name": "r²SCAN", "program": "dft", "known_error": "On alloys and other crystals with few anions or none in our tests, it missed measured formation enthalpies by 0.05 eV per atom and volumes by 1.5% on average. Its competing phases and elements may have used any of our builds. Put on one zero, their energies agreed within 0.13 meV per atom in nine of ten, but about one magnetic run in fifty ended in another state."}, "notes": ["A learned potential took the relaxation's first steps, and DFT finished it. No distortion of lower symmetry was looked for, except any that an order of spins or orbitals brings, so the crystal may be unstable against one.", "The values with spin–orbit coupling rest on a further run, with no atom moved. All the others leave it out. In our tests on four compounds of Pb, formation energies lay 0.12 eV per atom below measured enthalpies on average without the coupling, and 0.03 below with it.", "The hull is built from a list of measured and predicted phases of these elements, in the same method. Most of those were relaxed by a learned potential and then loosely by DFT, which in a few left the potential's cell as it was.", "In our tests the cohesive energies of 22 transition metals missed by 0.4 eV per atom on average, and a compound carries its elements' errors in proportion.", "Without spin–orbit coupling, which lowers free atoms of Tl, Pb, Bi and Po, the cohesive energy is too high.", "The states at the Fermi level are averaged over about 0.1 eV.", "A label such as Pt1 counts that element's sites, in the structure's order.", "Our list of phases has no other structure of this formula, so none was compared."], "values": {"formation_energy_eV_per_atom": -0.419, "energy_above_hull_meV_per_atom": 69, "cohesive_energy_eV_per_atom": 4.9, "band_gap_eV": 0.0, "states_at_fermi_level_per_eV_per_atom": 0.43, "unenhanced_sommerfeld_coefficient_mJ_per_K2_per_mol_of_atoms": 1.01, "density_g_per_cm3": 13.73, "volume_Å3_per_atom": 19.68, "magnetic_order": "none", "formation_energy_with_spin_orbit_eV_per_atom": -0.365, "band_gap_with_spin_orbit_eV": 0.0, "states_at_fermi_level_with_spin_orbit_per_eV_per_atom": 0.43, "dimensions_of_bonding": 3, "is_polar": false, "nearest_neighbours_Å": {"Pt–Ge": 2.42, "Mg–Pt": 2.79, "Pt–Bi": 2.83}, "neighbours": {"Mg": "12 Pt (4 at 2.79 and 8 at 2.82 Å) [cuboctahedron]", "Pt1": "4 Mg at 2.79 Å and 8 Pt at 2.82 Å [cuboctahedron]", "Pt2": "1 Ge at 2.42 Å and 5 Bi at 2.83 Å", "Pt3": "2 Ge at 2.48 Å (106° apart), 6 Pt (4 at 2.79 and 2 at 2.82 Å) and 2 Mg at 2.82 Å", "Ge": "5 Pt (1 at 2.42 and 4 at 2.48 Å)", "Bi": "5 Pt at 2.83 Å [square pyramid]"}, "shortest_distances_of_other_pairs_Å": {"Bi–Bi": 3.68, "Mg–Mg": 3.95, "Ge–Ge": 3.95, "Ge–Bi": 4.0}, "lowest_mixture_of_other_formulas": [{"formula": "Pt2Ge", "space_group": "I4/mmm", "share_of_atoms": 0.375, "formation_energy_eV_per_atom": -0.428, "structure_is_by_analogy": true}, {"formula": "Mg2Pt5Ge", "space_group": "Pbam", "share_of_atoms": 0.333, "formation_energy_eV_per_atom": -0.741, "structure_is_from": "Alexandria"}, {"formula": "PtBi", "space_group": "P6_3/mmc", "share_of_atoms": 0.167, "formation_energy_eV_per_atom": -0.277, "structure_is_from": "the Materials Project"}, {"formula": "PtBi2", "space_group": "Pbca", "share_of_atoms": 0.125, "formation_energy_eV_per_atom": -0.276, "structure_is_from": "the Materials Project"}], "energy_above_that_mixture_meV_per_atom": 69}, "structure": {"cell": {"a": 3.949, "c": 30.295}, "sites": [["Mg", "2a", 0, 0, 0], ["Pt", "2b", 0, 0, 0.5], ["Pt", "4e", 0, 0, 0.304], ["Pt", "8g", 0, 0.5, 0.0666], ["Ge", "4e", 0, 0, 0.384], ["Bi", "4e", 0, 0, 0.2104]], "relaxed_in": "r²SCAN", "before_relaxation": {"source": "a calculated one from the Alexandria database", "space_group": "I4/mmm", "cell": {"a": 3.979, "c": 30.672}, "sites": [["Mg", "2a", 0, 0, 0], ["Pt", "2b", 0, 0, 0.5], ["Pt", "4e", 0, 0, 0.3041], ["Pt", "8g", 0, 0.5, 0.0665], ["Ge", "4e", 0, 0, 0.3838], ["Bi", "4e", 0, 0, 0.2107]]}}, "notes_on_the_results": {"notes": ["The formation energy is relative to hcp Mg, fcc Pt, diamond Ge and rhombohedral Bi.", "No lower state came from starting with parallel spins."]}, "run_times": {"relaxation_and_ground_state": ["The learned potential PET-MAD, first guess at the structure, which DFT may not use (12 atoms): 12 s on 4 vCPUs (AMD EPYC).", "r²SCAN single point, 5 runs (12 atoms): from 18 s (49 k-points, spin-polarised) to 42 s (243 k-points, spin-polarised, light settings) on 4 vCPUs (Intel Xeon), summing to 2.4 min.", "r²SCAN relaxation (12 atoms, 200 k-points, 5 steps): 17 s on 16 vCPUs (AMD EPYC).", "r²SCAN single point with band energies (12 atoms, 200 k-points, bands at 119 k-points): 16 s on 16 vCPUs (AMD EPYC).", "r²SCAN single point with density of states (12 atoms, 81 k-points, 648-point k-mesh for the density of states): 39 s on 4 vCPUs (Intel Xeon).", "r²SCAN+SOC single point with density of states (12 atoms, 81 k-points, 648-point k-mesh for the density of states): 23 s on 16 vCPUs (AMD EPYC).", "Together these used 28 vCPU-minutes."]}}